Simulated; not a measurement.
{"formula": "La4Pd3Ga", "space_group": "Pmm2", "property": "optical response and colour of a metal", "method": {"name": "r²SCAN", "program": "dft", "known_error": "In our tests on 21 metals, its reflectance near 633 nm missed the measured one by 4 percentage points in the median, but by 19 to 28 in copper, TiN and AuAl₂, and in an earlier test by 38 in VN."}, "notes": ["The spectrum is that of independent particles, without local fields or spin–orbit coupling. The free electrons' damping isn't calculated, but taken as 0.1 eV. The transitions between bands are smeared by 0.1 eV, and their lifetimes, which would smooth peaks and dips, are left out.", "A reflectance is a flat surface's at normal incidence, and the colour is that of its mirror reflection in daylight. They and ε are means over polarisations. The film is free-standing and has that mean ε, and the sunlight is AM1.5G. The sphere is far smaller than the wavelength, and a value for a range is a mean over photon energy.", "r²SCAN misplaces the f levels of La, so the transitions from or to them are unreliable.", "The lowest plasmon is taken as the first energy at which ε₁ rises through zero with an ε₂ under 2, or under 5 if that zero is sharp. The strongest peak of energy loss can lie far higher. Over 8 eV ε₁ often grazes zero, so the plasmon can be many eV wide, and another zero could have counted. Its energy hasn't been tested against measurement."], "structure": {"cell": {"a": 4.011, "b": 4.617, "c": 11.354}, "sites": [["La", "1a", 0, 0, 0], ["La", "1b", 0, 0.5, 0.2822], ["La", "1c", 0.5, 0, 0.5081], ["La", "1d", 0.5, 0.5, 0.7692], ["Pd", "1a", 0, 0, 0.7223], ["Pd", "1b", 0, 0.5, 0.553], ["Pd", "1c", 0.5, 0, 0.2163], ["Ga", "1d", 0.5, 0.5, 0.0647]], "relaxed_in": "r²SCAN", "starting_structure": "a calculated one from the Alexandria database"}, "values": {"unscreened_plasma_energy_of_free_electrons_eV": 3.0, "least_unscreened_plasma_energy_over_polarisations_eV": 2.07, "polarisation_of_plasmon_and_onset": "along a", "lowest_plasmon_eV": 10.89, "interband_onset_eV": null, "reflectance_percent": {"450 nm": 45, "550 nm": 51, "633 nm": 52, "650 nm": 53}, "permittivity_at_633_nm": {"ε1": -2.5, "ε2": 15}, "interband_ε2": {"0.5 eV": 75, "0.75 eV": 49, "1 eV": 37, "1.25 eV": 26, "1.5 eV": 20, "2 eV": 15, "3 eV": 9.7, "5 eV": 7.0}, "plasmonic_quality_−ε1/ε2_at_633_nm": 0.16, "colour_CIELAB": {"L*": 76, "a*": 1, "b*": 6, "C*": 6}, "sunlight_absorbed_by_an_opaque_piece_percent": 43, "daylight_through_a_10_nm_film_percent": 33, "width_of_hyperbolic_range_eV": 0.0, "absorption_of_a_small_sphere_in_water_um2_per_um3": {"400 to 700 nm": 21, "700 to 1350 nm": 6.3}, "mean_interband_ε2_from_800_to_2500_nm": 39}, "ground_state": {"method": "r²SCAN", "program": "dft", "energy_above_hull_meV_per_atom": 26, "magnetic_order": "none"}, "notes_on_the_results": {"notes": ["The free electrons' plasma energy is 3.00 eV (3.4 along a, 3.3 along b and 2.1 along c). The plasmon is given for light polarised along a, where the crystal conducts best. That polarisation's ε₁ first rises through zero at 2.50 eV, but with an ε₂ of 12 that is too damped to count as a plasmon. The lowest zero that is sharp, or has little loss, is the plasmon at 10.89 eV.", "For light polarised along a, the ε₂ of the transitions between bands is already over 1 at 0.3 eV, the lowest energy that is looked at, so no onset is given. A clear window, in which it stays under 1 just above the plasmon, is looked for only where the plasmon lies under 5 eV.", "At 633 nm, depending on the polarisation, it reflects 51% along a, 49% along b and 57% along c, a contrast of 9 points by the unrounded values.", "The absorption of a small sphere of it in water has no strong, clear peak between 0.5 and 5 eV, but rises to 71 μm² per μm³ by 5 eV. The sphere's plasmon needs ε₁ near −3.5 and a small ε₂.", "From 3.34 eV to 4.04 eV, ε₁ is negative for one polarisation and positive for another, and that is the widest of several such stretches. But to count as hyperbolic it has to be larger in size than ε₂ in both, and no such range is 0.05 eV wide. Within that stretch it comes nearest at 3.48 eV, where ε is 1.3 + 10i along a, 2.0 + 9.5i along b and −1.4 + 9.9i along c."]}, "run_times": {"this_property": ["r²SCAN single point with independent-particle optics (8 atoms, 288 k-points, 122 empty bands, k·p interpolation between the k-points): 61 min on 4 vCPUs (AMD EPYC)."]}}